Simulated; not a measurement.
{"material": "NbB on ZnO(000-1)", "family": "contacts to zinc oxide and gallium oxide", "design": {"semiconductor": "ZnO", "face": "(000-1)", "contact": "NbB"}, "name": "NbB on ZnO(000-1)", "semiconductor": "ZnO", "semiconductor_face": "(000-1)", "contact": "NbB", "contact_structure": "relaxed from COD 1511254", "contact_space_group": "Cmcm", "spin": "none, so any magnetic order is left out", "terminating_element": null, "segregated_element": null, "method": "Periodic cells of alternating semiconductor and contact, each with two interfaces and its own orientation of the contact, which takes the strain. The learned potential PET-MAD chose each cell's endings and arrangement. Our DFT code then relaxed all but the semiconductor's middle in r²SCAN (PAW, 480 eV). A barrier joins r²SCAN's Fermi level to the bulk's HSE06 band edges through the electrostatic potential in that middle, with spin–orbit coupling in the valence edge. It is the named face's, and the interface energy is the mean of that face's and the opposite one's. The interface energy is against the bulk semiconductor and the strained contact, whose strain energy is the learned potential's, at the chemical potentials given, which are in the middle of any range that is left free, and against the pure element for any added atoms. That with no reservoir has each cell at the potentials that favour it least, of those that the two crystals allow. A relaxation has settled once its forces are under 0.12 eV/Å and the next step promises under 0.03 eV, or once they are under 0.35 eV/Å and two steps have gained under 0.03 eV.", "check_against_measurements": {"summary": "This method failed its comparison with measurements on such contacts. Against published electron barriers of 28 contacts on ZnO and β-Ga₂O₃, it was 0.57 eV off (root mean square), and 0.28 eV too low on average. The difference between two contacts was 0.75 eV off, which is worse than the 0.25 eV of predicting none, as it makes barriers vary with the metal far more than measured ones do. Compounds and interface energies are unchecked. That comparison came before the search was made to favour stoichiometric faces, and a rerun of most of its cases was still worse than predicting none. The calculated gaps of ZnO and β-Ga₂O₃ are only 2.50 and 4.19 eV, against a measured 3.35 (as quoted in Allen's thesis, University of Canterbury, 2008) and 4.88 (as quoted by Mock et al., Physical Review B 96, 245205, 2017), so hole barriers are probably too low. So these values are this method's, and aren't known to be a real contact's.", "properties": {}}, "notes": ["on this polar face the barrier is rough, as the potential's slope in the semiconductor's middle is followed in a straight line to the face", "every interface is clean and at 0 K; the search lets the outer 3 to 4 Å of each crystal mix, which for a reactive metal can take up most or all of the contact, as that may be only 11 Å thick", "the search is short and can miss the lowest arrangement, and the barriers have no image lowering or band bending", "the k-mesh is shifted to leave out the zone's centre, so states at a band's very edge aren't sampled; a negative barrier means that the Fermi level lies in the band, and its size is rough", "VASP supplied the band edges' small steps from the k-mesh to the true extrema, and the spin–orbit shift", "in choosing the cells, any more or less O than a stoichiometric face has was priced at whichever end of the semiconductor's range of chemical potentials favours it least", "the search could add or remove outer atoms, so the element that meets the contact needn't be the one that usually ends this face"], "caution": "Some of these results are doubtful; see the notes after them.", "electron_barrier_eV": 0.08, "hole_barrier_eV": 2.42, "hse06_band_gap_eV": 2.5, "interface_energy_J_per_m2": -0.75, "interface_energy_with_no_reservoir_J_per_m2": 1.9, "values_are": "means over the cells", "cells_without_a_result": 0, "barrier_standard_error_eV": 0.27, "barrier_standard_error_is": "from the 0.27 eV by which such a contact's cells usually scatter", "chemical_potentials_against_the_elements_eV": {"Zn": -1.64, "O": -1.64, "Nb": -0.85, "B": -0.85}, "cells": [{"contact_face": "(021)", "contact_strains_percent": [3.9, -1.8], "area_angstrom2": 72.7, "formula": "B40Nb49O72Zn62", "electron_barrier_eV": 0.08, "hole_barrier_eV": 2.42, "interface_energy_J_per_m2": -0.75, "rough_electron_barrier_at_the_opposite_face_eV": -0.46, "k_mesh": [4, 2, 1], "largest_force_eV_per_angstrom": 0.114, "relaxation_settled": true, "thickest_mixed_layer_angstrom": 0.2, "contact_atoms": 89, "contact_atoms_over_3.6_angstrom_from_the_semiconductors": 54, "structure_from_the_learned_potential": {"lattice_angstrom": [[6.478, 0.0, 0.0], [0.0, 11.219, 0.0], [0.98, 5.8, 36.69]], "species": ["Nb", "Nb", "Nb", "Nb", "Nb", "Nb", "Nb", "Nb", "B", "B", "B", "B", "B", "B", "B", "B", "Nb", "Nb", "Nb", "Nb", "Nb", "Nb", "Nb", "Nb", "O", "O", "O", "O", "O", "O", "O", "O", "Nb", "Zn", "Zn", "Zn", "Zn", "O", "O", "O", "Zn", "O", "O", "O", "O", "O", "Zn", "Zn", "Zn", "Zn", "Zn", "Zn", "Zn", "Zn", "Zn", "Zn", "Zn", "O", "O", "O", "O", "O", "O", "O", "O", "Zn", "Zn", "Zn", "Zn", "Zn", "Zn", "Zn", "Zn", "O", "O", "O", "O", "O", "O", "O", "O", "Zn", "Zn", "Zn", "Zn", "Zn", "Zn", "Zn", "Zn", "O", "O", "O", "O", "O", "O", "O", "O", "Zn", "Zn", "Zn", "Zn", "Zn", "Zn", "Zn", "Zn", "O", "O", "O", "O", "O", "O", "O", "O", "Zn", "Zn", "Zn", "Zn", "Zn", "Zn", "Zn", "Zn", "O", "O", "O", "O", "O", "O", "O", "O", "Zn", "Zn", "Zn", "Zn", "Zn", "Zn", "Zn", "Zn", "O", "O", "O", "O", "O", "O", "O", "O", "Zn", "Zn", "Zn", "Zn", "Zn", "Zn", "O", "O", "O", "O", "O", "O", "O", "O", "Nb", "Nb", "Nb", "Nb", "Nb", "Nb", "Nb", "Nb", "B", "B", "B", "B", "B", "B", "B", "B", "Nb", "Nb", "Nb", "Nb", "Nb", "Nb", "Nb", "Nb", "B", "B", "B", "B", "B", "B", "B", "B", "Nb", "Nb", "Nb", "Nb", "Nb", "Nb", "Nb", "Nb", "B", "B", "B", "B", "B", "B", "B", "B", "Nb", "Nb", "Nb", "Nb", "Nb", "Nb", "Nb", "Nb", "B", "B", "B", "B", "B", "B", "B", "B"], "cartesian_positions_angstrom": [[4.663, 3.402, -14.101], [1.425, 3.404, -14.106], [3.073, 9.037, -14.088], [6.279, 9.035, -14.087], [4.67, 0.318, -13.8], [6.292, 5.922, -13.825], [3.048, 5.921, -13.822], [1.433, 0.323, -13.818], [1.441, 7.608, -13.142], [4.674, 7.574, -13.052], [3.051, 1.948, -13.003], [6.28, 1.947, -13.005], [3.047, 3.738, -12.448], [4.679, 9.321, -12.34], [1.442, 9.36, -12.499], [6.256, 3.739, -12.451], [6.371, 10.926, -11.424], [2.993, 10.924, -11.416], [4.66, 5.301, -11.451], [1.415, 5.232, -11.462], [-0.073, 7.854, -11.36], [2.958, 7.863, -11.352], [1.418, 2.398, -11.302], [4.663, 2.362, -11.261], [1.456, 0.684, -10.196], [1.449, 6.833, -10.176], [4.688, 7.147, -10.082], [4.7, 0.446, -10.082], [4.584, 3.918, -9.931], [1.334, 3.892, -9.937], [6.687, 9.414, -9.87], [2.711, 9.421, -9.832], [4.698, 9.372, -9.975], [4.824, 6.556, -8.149], [1.612, 0.952, -8.183], [1.581, 6.502, -8.21], [3.329, 3.726, -8.278], [4.798, 8.544, -7.646], [3.204, 11.273, -7.451], [6.503, 11.272, -7.455], [0.071, 3.723, -8.281], [3.214, 5.6, -7.608], [6.426, 5.594, -7.607], [1.723, 2.796, -7.554], [4.96, 2.775, -7.543], [1.554, 8.258, -7.322], [4.854, 0.914, -8.072], [0.134, 9.398, -7.862], [2.987, 9.4, -7.785], [-0.017, 5.583, -5.586], [1.593, 8.346, -5.342], [0.006, 0.046, -5.461], [1.651, 2.83, -5.57], [3.234, 5.584, -5.586], [4.84, 8.417, -5.532], [3.231, 0.053, -5.453], [4.89, 2.825, -5.555], [4.85, 6.553, -4.972], [6.446, 9.363, -4.932], [4.859, 0.962, -4.908], [6.505, 3.742, -4.932], [1.611, 6.465, -4.91], [3.227, 9.36, -4.941], [1.617, 0.974, -4.9], [3.272, 3.742, -4.933], [4.858, 6.545, -2.929], [6.478, 9.35, -2.929], [4.858, 0.935, -2.929], [6.478, 3.74, -2.929], [1.619, 6.545, -2.929], [3.239, 9.35, -2.929], [1.619, 0.935, -2.929], [3.239, 3.74, -2.929], [0.0, 5.61, -2.296], [1.619, 8.415, -2.296], [0.0, 0.0, -2.296], [1.619, 2.805, -2.296], [3.239, 5.61, -2.296], [4.858, 8.415, -2.296], [3.239, 0.0, -2.296], [4.858, 2.805, -2.296], [0.0, 5.61, -0.316], [1.619, 8.415, -0.316], [0.0, 0.0, -0.316], [1.619, 2.805, -0.316], [3.239, 5.61, -0.316], [4.858, 8.415, -0.316], [3.239, 0.0, -0.316], [4.858, 2.805, -0.316], [4.858, 6.545, 0.316], [6.478, 9.35, 0.316], [4.858, 0.935, 0.316], [6.478, 3.74, 0.316], [1.619, 6.545, 0.316], [3.239, 9.35, 0.316], [1.619, 0.935, 0.316], [3.239, 3.74, 0.316], [4.858, 6.545, 2.296], [6.478, 9.35, 2.296], [4.858, 0.935, 2.296], [6.478, 3.74, 2.296], [1.619, 6.545, 2.296], [3.239, 9.35, 2.296], [1.619, 0.935, 2.296], [3.239, 3.74, 2.296], [0.0, 5.61, 2.929], [1.619, 8.415, 2.929], [0.0, 0.0, 2.929], [1.619, 2.805, 2.929], [3.239, 5.61, 2.929], [4.858, 8.415, 2.929], [3.239, 0.0, 2.929], [4.858, 2.805, 2.929], [-0.047, 5.552, 4.898], [1.616, 8.422, 4.896], [0.036, 0.024, 4.897], [1.613, 2.77, 4.894], [3.181, 5.658, 4.87], [4.858, 8.423, 4.902], [3.281, -0.004, 4.912], [4.884, 2.793, 4.894], [4.826, 6.534, 5.522], [6.473, 9.376, 5.517], [4.898, 0.944, 5.588], [6.498, 3.696, 5.62], [1.546, 6.537, 5.52], [3.237, 9.348, 5.546], [1.662, 0.924, 5.604], [3.242, 3.76, 5.43], [4.747, 6.527, 7.466], [3.228, 3.885, 7.327], [1.38, 6.616, 7.467], [0.085, 9.406, 7.465], [3.176, 9.302, 7.529], [4.975, 0.98, 7.557], [0.058, 3.599, 7.603], [1.762, 0.904, 7.577], [1.582, 8.405, 8.124], [4.899, 8.39, 8.051], [1.794, 2.788, 8.222], [3.403, 11.18, 8.216], [3.062, 5.691, 8.115], [4.747, 2.877, 8.189], [6.31, 5.509, 8.161], [0.121, 0.042, 8.277], [5.179, 8.833, 9.843], [3.278, 2.644, 9.57], [3.915, 10.801, 10.093], [2.483, 5.996, 9.919], [5.754, 5.064, 9.957], [0.211, 10.971, 10.235], [4.044, 1.385, 10.828], [4.108, 5.493, 10.904], [0.918, 5.516, 10.937], [2.106, 10.886, 10.951], [5.693, 7.76, 11.338], [2.444, 7.814, 11.287], [5.703, 3.356, 11.333], [2.436, 3.262, 11.363], [2.429, 1.364, 12.272], [5.552, 1.483, 12.294], [0.828, 6.982, 12.432], [2.418, 9.56, 12.429], [4.055, 6.958, 12.448], [0.836, 4.006, 12.508], [5.61, 9.594, 12.486], [4.049, 4.086, 12.535], [4.012, 11.156, 13.434], [0.732, 11.222, 13.43], [5.67, 5.565, 13.581], [2.431, 5.561, 13.584], [0.773, 1.78, 14.032], [4.01, 1.758, 14.034], [5.661, 7.322, 14.177], [2.427, 7.31, 14.18], [0.798, 8.995, 14.864], [4.032, 8.998, 14.871], [2.407, 3.38, 14.885], [5.647, 3.383, 14.884], [2.388, 0.291, 15.098], [5.633, 0.299, 15.114], [0.802, 5.882, 15.21], [4.043, 5.886, 15.216], [5.654, 7.541, 15.989], [2.414, 7.535, 15.991], [0.785, 1.912, 15.946], [4.02, 1.908, 15.942], [5.649, 9.329, 16.648], [2.409, 9.328, 16.65], [0.79, 3.709, 16.666], [4.029, 3.708, 16.664], [5.651, 5.308, 17.513], [2.411, 5.308, 17.513], [0.788, 10.932, 17.468], [4.026, 10.932, 17.468], [5.646, 2.226, 17.696], [2.408, 2.225, 17.697], [0.792, 7.849, 17.713], [4.031, 7.849, 17.714], [5.647, 9.465, 18.521], [2.408, 9.465, 18.521], [0.791, 3.827, 18.537], [4.029, 3.827, 18.536], [5.647, 11.265, 19.215], [2.409, 11.267, 19.212], [0.792, 5.658, 19.237], [4.031, 5.658, 19.236], [5.649, 7.264, 20.054], [2.411, 7.265, 20.052], [0.788, 1.655, 20.041], [4.032, 1.655, 20.041], [5.65, 4.18, 20.267], [2.412, 4.182, 20.267], [0.788, 9.792, 20.255], [4.028, 9.792, 20.255], [5.647, 11.393, 21.095], [2.409, 11.394, 21.086], [0.791, 5.783, 21.104], [4.031, 5.784, 21.104], [5.651, 1.974, 21.79], [2.413, 1.985, 21.758], [0.787, 7.574, 21.796], [4.032, 7.574, 21.796]]}, "structure_relaxed_in_r2scan": {"lattice_angstrom": [[6.478, 0.0, 0.0], [0.0, 11.219, 0.0], [0.991, 5.791, 36.675]], "species": ["Nb", "Nb", "Nb", "Nb", "Nb", "Nb", "Nb", "Nb", "B", "B", "B", "B", "B", "B", "B", "B", "Nb", "Nb", "Nb", "Nb", "Nb", "Nb", "Nb", "Nb", "O", "O", "O", "O", "O", "O", "O", "O", "Nb", "Zn", "Zn", "Zn", "Zn", "O", "O", "O", "Zn", "O", "O", "O", "O", "O", "Zn", "Zn", "Zn", "Zn", "Zn", "Zn", "Zn", "Zn", "Zn", "Zn", "Zn", "O", "O", "O", "O", "O", "O", "O", "O", "Zn", "Zn", "Zn", "Zn", "Zn", "Zn", "Zn", "Zn", "O", "O", "O", "O", "O", "O", "O", "O", "Zn", "Zn", "Zn", "Zn", "Zn", "Zn", "Zn", "Zn", "O", "O", "O", "O", "O", "O", "O", "O", "Zn", "Zn", "Zn", "Zn", "Zn", "Zn", "Zn", "Zn", "O", "O", "O", "O", "O", "O", "O", "O", "Zn", "Zn", "Zn", "Zn", "Zn", "Zn", "Zn", "Zn", "O", "O", "O", "O", "O", "O", "O", "O", "Zn", "Zn", "Zn", "Zn", "Zn", "Zn", "Zn", "Zn", "O", "O", "O", "O", "O", "O", "O", "O", "Zn", "Zn", "Zn", "Zn", "Zn", "Zn", "O", "O", "O", "O", "O", "O", "O", "O", "Nb", "Nb", "Nb", "Nb", "Nb", "Nb", "Nb", "Nb", "B", "B", "B", "B", "B", "B", "B", "B", "Nb", "Nb", "Nb", "Nb", "Nb", "Nb", "Nb", "Nb", "B", "B", "B", "B", "B", "B", "B", "B", "Nb", "Nb", "Nb", "Nb", "Nb", "Nb", "Nb", "Nb", "B", "B", "B", "B", "B", "B", "B", "B", "Nb", "Nb", "Nb", "Nb", "Nb", "Nb", "Nb", "Nb", "B", "B", "B", "B", "B", "B", "B", "B"], "cartesian_positions_angstrom": [[4.665, 3.384, -14.134], [1.427, 3.367, -14.133], [3.065, 9.006, -14.075], [6.283, 9.005, -14.077], [4.67, 0.291, -13.844], [6.29, 5.9, -13.875], [3.045, 5.898, -13.87], [1.432, 0.291, -13.855], [1.438, 7.534, -13.131], [4.674, 7.51, -13.066], [3.051, 1.925, -13.068], [6.279, 1.925, -13.069], [3.047, 3.748, -12.502], [4.679, 9.342, -12.35], [1.441, 9.354, -12.45], [6.262, 3.749, -12.499], [6.379, 10.959, -11.434], [2.989, 10.955, -11.424], [4.66, 5.301, -11.512], [1.413, 5.191, -11.514], [-0.068, 7.838, -11.367], [2.949, 7.848, -11.362], [1.418, 2.417, -11.396], [4.659, 2.367, -11.334], [1.456, 0.716, -10.186], [1.449, 6.804, -10.179], [4.689, 7.114, -10.076], [4.704, 0.471, -10.056], [4.566, 3.878, -9.952], [1.325, 3.867, -9.922], [6.683, 9.403, -9.883], [2.716, 9.408, -9.84], [4.698, 9.368, -10.022], [4.82, 6.57, -8.156], [1.606, 0.959, -8.202], [1.578, 6.499, -8.225], [3.331, 3.731, -8.321], [4.797, 8.555, -7.628], [3.196, 11.274, -7.444], [6.499, 11.268, -7.451], [0.088, 3.727, -8.317], [3.213, 5.599, -7.603], [6.419, 5.596, -7.599], [1.745, 2.795, -7.543], [4.978, 2.782, -7.546], [1.553, 8.259, -7.319], [4.848, 0.92, -8.085], [0.136, 9.398, -7.901], [2.982, 9.404, -7.828], [-0.018, 5.587, -5.598], [1.592, 8.35, -5.357], [0.005, 0.049, -5.476], [1.656, 2.834, -5.582], [3.236, 5.588, -5.6], [4.839, 8.429, -5.558], [3.227, 0.056, -5.466], [4.895, 2.83, -5.577], [4.85, 6.563, -4.959], [6.446, 9.366, -4.914], [4.856, 0.965, -4.897], [6.509, 3.746, -4.919], [1.612, 6.466, -4.896], [3.226, 9.363, -4.921], [1.614, 0.977, -4.884], [3.278, 3.746, -4.918], [4.858, 6.545, -2.929], [6.478, 9.35, -2.929], [4.858, 0.935, -2.929], [6.478, 3.74, -2.929], [1.619, 6.545, -2.929], [3.239, 9.35, -2.929], [1.619, 0.935, -2.929], [3.239, 3.74, -2.929], [0.0, 5.61, -2.296], [1.619, 8.415, -2.296], [0.0, 0.0, -2.296], [1.619, 2.805, -2.296], [3.239, 5.61, -2.296], [4.858, 8.415, -2.296], [3.239, 0.0, -2.296], [4.858, 2.805, -2.296], [0.0, 5.61, -0.316], [1.619, 8.415, -0.316], [0.0, 0.0, -0.316], [1.619, 2.805, -0.316], [3.239, 5.61, -0.316], [4.858, 8.415, -0.316], [3.239, 0.0, -0.316], [4.858, 2.805, -0.316], [4.858, 6.545, 0.316], [6.478, 9.35, 0.316], [4.858, 0.935, 0.316], [6.478, 3.74, 0.316], [1.619, 6.545, 0.316], [3.239, 9.35, 0.316], [1.619, 0.935, 0.316], [3.239, 3.74, 0.316], [4.858, 6.545, 2.296], [6.478, 9.35, 2.296], [4.858, 0.935, 2.296], [6.478, 3.74, 2.296], [1.619, 6.545, 2.296], [3.239, 9.35, 2.296], [1.619, 0.935, 2.296], [3.239, 3.74, 2.296], [0.0, 5.61, 2.929], [1.619, 8.415, 2.929], [0.0, 0.0, 2.929], [1.619, 2.805, 2.929], [3.239, 5.61, 2.929], [4.858, 8.415, 2.929], [3.239, 0.0, 2.929], [4.858, 2.805, 2.929], [-0.056, 5.55, 4.91], [1.603, 8.425, 4.914], [0.029, 0.028, 4.908], [1.608, 2.776, 4.907], [3.177, 5.662, 4.879], [4.852, 8.421, 4.913], [3.275, -0.001, 4.924], [4.879, 2.798, 4.91], [4.82, 6.534, 5.522], [6.46, 9.381, 5.513], [4.89, 0.945, 5.58], [6.491, 3.697, 5.625], [1.538, 6.534, 5.505], [3.231, 9.348, 5.529], [1.654, 0.926, 5.59], [3.237, 3.766, 5.429], [4.736, 6.524, 7.486], [3.209, 3.896, 7.339], [1.366, 6.603, 7.472], [0.047, 9.415, 7.484], [3.16, 9.312, 7.529], [4.951, 0.975, 7.568], [0.043, 3.593, 7.636], [1.736, 0.91, 7.587], [1.563, 8.405, 8.065], [4.872, 8.392, 8.047], [1.784, 2.791, 8.209], [3.371, 11.187, 8.186], [3.046, 5.699, 8.116], [4.722, 2.87, 8.178], [6.3, 5.506, 8.162], [0.097, 0.046, 8.267], [5.074, 8.821, 9.877], [3.284, 2.651, 9.601], [3.862, 10.797, 10.106], [2.493, 6.057, 9.942], [5.764, 5.098, 9.988], [0.197, 10.952, 10.253], [4.058, 1.362, 10.848], [4.108, 5.494, 10.912], [0.921, 5.517, 10.953], [2.062, 10.869, 10.926], [5.71, 7.741, 11.288], [2.46, 7.79, 11.224], [5.729, 3.358, 11.318], [2.44, 3.261, 11.314], [2.448, 1.371, 12.34], [5.549, 1.484, 12.342], [0.842, 7.001, 12.44], [2.444, 9.584, 12.465], [4.066, 6.969, 12.454], [0.85, 4.008, 12.504], [5.592, 9.588, 12.536], [4.062, 4.081, 12.539], [4.013, 11.14, 13.461], [0.762, 11.236, 13.446], [5.686, 5.558, 13.569], [2.443, 5.562, 13.568], [0.787, 1.792, 14.068], [4.02, 1.779, 14.073], [5.679, 7.346, 14.153], [2.443, 7.341, 14.154], [0.815, 9.016, 14.867], [4.048, 9.007, 14.869], [2.424, 3.4, 14.895], [5.665, 3.393, 14.892], [2.406, 0.31, 15.112], [5.644, 0.315, 15.115], [0.816, 5.904, 15.185], [4.056, 5.907, 15.19], [5.671, 7.54, 15.974], [2.427, 7.543, 15.973], [0.801, 1.918, 15.947], [4.034, 1.91, 15.948], [5.662, 9.333, 16.625], [2.424, 9.327, 16.633], [0.805, 3.714, 16.648], [4.041, 3.711, 16.652], [5.665, 5.303, 17.49], [2.426, 5.306, 17.489], [0.802, 10.926, 17.458], [4.037, 10.925, 17.456], [5.658, 2.228, 17.681], [2.421, 2.226, 17.68], [0.806, 7.855, 17.689], [4.043, 7.853, 17.691], [5.66, 9.451, 18.492], [2.421, 9.452, 18.496], [0.805, 3.822, 18.515], [4.042, 3.82, 18.516], [5.657, 11.263, 19.191], [2.421, 11.262, 19.194], [0.803, 5.644, 19.21], [4.045, 5.644, 19.212], [5.661, 7.243, 20.023], [2.424, 7.246, 20.018], [0.8, 1.636, 20.022], [4.04, 1.638, 20.022], [5.662, 4.162, 20.238], [2.424, 4.168, 20.239], [0.798, 9.784, 20.212], [4.037, 9.783, 20.213], [5.658, 11.374, 21.058], [2.42, 11.371, 21.056], [0.801, 5.762, 21.068], [4.045, 5.762, 21.068], [5.66, 1.96, 21.765], [2.423, 1.969, 21.733], [0.8, 7.548, 21.752], [4.041, 7.547, 21.753]]}}], "notes_on_the_results": {"notes": ["in cell 1 the two interfaces together hold much more O than the semiconductor's formula gives, as the search could add and remove atoms; a real contact with less O to draw on could have another barrier", "at electron barriers under 0.37 eV the Fermi level is inside r²SCAN's own conduction band, whose electrons may hold the barrier up", "a negative interface energy may mean that the two crystals gain by reacting, or may come from where a free chemical potential was put in its range. The barrier is that of the arrangements found, and another search could give a different one", "the search could add or remove atoms at the chemical potentials given, as if from a reservoir, and the interface energy includes what that gained; had the two crystals been their only source, with pure elements left over, the same cells would give 1.90 J/m², or less if those elements reacted in turn"]}, "run_times": ["structure search with the learned potential PET-MAD, 3 runs (189 to 223 atoms): 867 to 1,014 s each on 16 vCPUs (AMD EPYC).", "r²SCAN relaxation in our DFT code (223 atoms): 473 s on 16 vCPUs (AMD EPYC).", "r²SCAN single point in our DFT code (223 atoms): 1,043 s on 16 vCPUs (Intel Xeon)."]}